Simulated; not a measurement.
{"formula": "C12H10O12Pb3", "space_group": "C2/c", "property": "Bader charges", "method": {"name": "r²SCAN+rVV10, with Bader's analysis of the density", "program": "our DFT code", "known_error": "In our tests on over 100 crystals, our DFT code's and VASP's mean charges of an element differed by 0.01 e in the median, and by about 0.3 e at most, in perchlorates, where our DFT code's match a calculation with all the electrons."}, "notes": ["Sites are numbered by element in the order of the structure's list, and are given only where an element's atoms differ by 0.05 e or more.", "A Bader charge is not an oxidation state: in a salt it's usually smaller, and in an alloy it also counts how the atoms share the space.", "Our own script averages the atoms' charges, and gives any maximum of the density on a bond between two like atoms of a non-metal or metalloid to those atoms.", "The values leave out spin–orbit coupling.", "The remaining notes are on the crystal's structure and ground state.", "The gap in r²SCAN+rVV10 is typically 20 to 30% too narrow, by our tests.", "With spin–orbit coupling a gap in r²SCAN+rVV10 is usually too narrow, so it needn't be nearer the real one than the gap without."], "caution": "The crystal's structure or ground state is in some doubt; see the notes after the results.", "values": {"mean_charges_e": {"Pb": 1.49, "H": 0.06, "C": 0.85, "O": -1.27}, "charges_of_unlike_sites_e": {"Pb1": 1.53, "Pb2": 1.46, "H1": 0.05, "H2": 0.07, "H3": 0.07, "H4": 0.02, "H5": 0.07, "C1": 1.69, "C2": -0.01, "C3": 0.05, "C4": -0.02, "C5": 1.68, "C6": 1.69, "O1": -1.25, "O2": -1.3, "O3": -1.26, "O4": -1.28, "O5": -1.25, "O6": -1.27}, "mean_basin_volumes_Å3": {"Pb": 23.5, "H": 5.6, "C": 6.1, "O": 15.0}}, "structure": {"cell": {"a": 19.388, "b": 8.115, "c": 9.705, "beta": 92.88}, "sites": [["Pb", "4e", 0, 0.0355, 0.25], ["Pb", "8f", 0.1849, 0.0345, 0.5448], ["H", "8f", 0.0211, 0.3895, 0.8349], ["H", "8f", 0.0561, 0.5002, 0.9743], ["H", "8f", 0.0923, 0.4389, 0.1987], ["H", "8f", 0.1728, 0.3898, 0.9359], ["H", "8f", 0.1827, 0.4653, 0.1988], ["C", "8f", 0.0465, 0.2416, 0.0059], ["C", "8f", 0.0623, 0.3868, 0.9163], ["C", "8f", 0.1323, 0.3882, 0.8533], ["C", "8f", 0.1388, 0.4551, 0.2651], ["C", "8f", 0.1476, 0.2432, 0.7619], ["C", "8f", 0.1514, 0.3, 0.3488], ["O", "8f", 0.0059, 0.2663, 0.1007], ["O", "8f", 0.0721, 0.1014, 0.9806], ["O", "8f", 0.1016, 0.1895, 0.6754], ["O", "8f", 0.1317, 0.1615, 0.3029], ["O", "8f", 0.1847, 0.3139, 0.4644], ["O", "8f", 0.2085, 0.1878, 0.7672]], "relaxed_in": "r²SCAN+rVV10", "starting_structure": "a measured one from the Crystallography Open Database"}, "ground_state": {"method": "r²SCAN+rVV10", "program": "our DFT code", "energy_above_hull_meV_per_atom": 115, "magnetic_order": "none"}, "notes_on_the_results": {"notes": ["The remaining notes are on the crystal's structure and ground state.", "The ground state's band edges weren't searched for again with spin–orbit coupling, so its gap with that may be too wide."]}, "run_times": {"this_property": ["Our DFT code, r²SCAN+rVV10 single point with Bader charges (74 atoms, 50 k-points): 46 s on 16 vCPUs (AMD EPYC)."]}}